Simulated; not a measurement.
{"formula": "Mg3Al11", "space_group": "Immm", "property": "relaxed structure and formation energy", "method": {"name": "r²SCAN", "program": "dft", "known_error": "On alloys and other crystals with few anions or none in our tests, it missed measured formation enthalpies by 0.05 eV per atom and volumes by 1.5% on average. Its competing phases and elements may have used any of our builds. Put on one zero, their energies agreed within 0.13 meV per atom in nine of ten, but about one magnetic run in fifty ended in another state."}, "notes": ["A learned potential took the relaxation's first steps, and DFT finished it. No distortion of lower symmetry was looked for, except any that an order of spins or orbitals brings, so the crystal may be unstable against one.", "The hull is built from a list of measured and predicted phases of these elements, in the same method. Most of those were relaxed by a learned potential and then loosely by DFT, which in a few left the potential's cell as it was.", "The states at the Fermi level are averaged over about 0.1 eV.", "A label such as Mg1 counts that element's sites, in the structure's order.", "The formation energy is relative to hcp Mg and fcc Al.", "Our list of phases has no other structure of this formula, so none was compared."], "structure": {"cell": {"a": 4.244, "b": 10.551, "c": 11.408}, "sites": [["Mg", "2a", 0, 0, 0], ["Mg", "4i", 0, 0, 0.2824], ["Al", "2d", 0.5, 0, 0.5], ["Al", "4h", 0, 0.1584, 0.5], ["Al", "8l", 0, 0.2854, 0.1534], ["Al", "8l", 0, 0.3744, 0.3722]], "relaxed_in": "r²SCAN", "before_relaxation": {"source": "a calculated one from the Alexandria database", "space_group": "Immm", "cell": {"a": 4.242, "b": 10.914, "c": 11.315}, "sites": [["Mg", "2a", 0, 0, 0], ["Mg", "4i", 0, 0, 0.2841], ["Al", "2d", 0.5, 0, 0.5], ["Al", "4h", 0, 0.1609, 0.5], ["Al", "8l", 0, 0.2824, 0.1516], ["Al", "8l", 0, 0.376, 0.3715]]}}, "values": {"formation_energy_eV_per_atom": 0.073, "energy_above_hull_meV_per_atom": 80, "cohesive_energy_eV_per_atom": 3.12, "band_gap_eV": 0.0, "states_at_fermi_level_per_eV_per_atom": 0.39, "unenhanced_sommerfeld_coefficient_mJ_per_K2_per_mol_of_atoms": 0.92, "density_g_per_cm3": 2.4, "volume_Å3_per_atom": 18.24, "magnetic_order": "none", "dimensions_of_bonding": 3, "is_polar": false, "nearest_neighbours_Å": {"Al–Al": 2.65, "Mg–Al": 2.9}, "neighbours": {"Mg1": "12 Al (8 at 2.90 and 4 at 3.48 Å) and 2 Mg at 3.22 Å", "Mg2": "14 Al at 2.99 to 3.35 Å and 1 Mg at 3.22 Å", "Al1": "8 Al (4 at 2.70 and 4 at 2.86 Å) and 4 Mg at 3.27 Å", "Al2": "8 Al (2 at 2.70, 2 at 2.71 and 4 at 2.81 Å) and 2 Mg at 2.99 Å", "Al3": "9 Al at 2.67 to 3.50 Å and 4 Mg (2 at 3.19, 1 at 3.35 and 1 at 3.48 Å)", "Al4": "6 Al at 2.65 to 2.92 Å and 4 Mg (2 at 2.90 and 2 at 3.06 Å)"}, "lowest_mixture_of_other_formulas": [{"formula": "MgAl2", "space_group": "P6_3/mmc", "share_of_atoms": 0.643, "formation_energy_eV_per_atom": -0.012, "structure_is_from": "the Materials Project"}, {"formula": "Al", "share_of_atoms": 0.357}], "energy_above_that_mixture_meV_per_atom": 80}, "notes_on_the_results": {"notes": ["No moments survive from a start with parallel spins."]}, "run_times": {"relaxation_and_ground_state": ["The learned potential PET-MAD, first guess at the structure, which DFT may not use (14 atoms): 12 s on 4 vCPUs (AMD EPYC).", "r²SCAN single point, 2 runs (14 atoms): 12 s (144 k-points, light settings) and 21 s (40 k-points, spin-polarised) on 4 vCPUs (Intel Xeon).", "r²SCAN single point, 2 runs (14 atoms): 4 s (144 k-points, spin-polarised, light settings) and 6 s (375 k-points) on 16 vCPUs (AMD EPYC).", "r²SCAN relaxation, 2 runs (14 atoms): 7 s (160 k-points, 8 steps) and 14 s (375 k-points, 6 steps) on 16 vCPUs (AMD EPYC).", "r²SCAN single point with band energies (14 atoms, 180 k-points, bands at 166 k-points): 8 s on 16 vCPUs (AMD EPYC).", "Together these used 13 vCPU-minutes."]}}